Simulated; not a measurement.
{"formula": "Li5MnBr8", "space_group": "Cmmm", "property": "effective masses", "method": {"name": "r²SCAN+U without spin–orbit coupling or phonons, as the bare bands' conductivity masses, averaged over each edge's carriers at 300 K", "program": "The DFT code and BoltzTraP2 26.3.1"}, "notes": ["A carrier's mass is the harmonic mean over directions.", "The distance to the next band is the least at one k-point, among the states within 0.1 eV of the edge.", "The masses are averaged over magnetic domains.", "The moments are held in their order, which a real crystal may have lost at 300 K. Another order, even of nearly the same energy, can halve or double a heavy mass.", "Values are capped at 50 mₑ. A heavier mass is only rough, and the interpolation's noise can make it far too light.", "These masses can depend strongly on the U, and with the same U two codes differed by a quarter in one of our tests. Real carriers in such a crystal may hop as small polarons, which are left out.", "The remaining notes are on the crystal's structure and ground state.", "In our tests on five chlorides and bromides, the gap in r²SCAN with a U was up to 1.5 eV too narrow.", "r²SCAN+U can choose the wrong magnetic order, or give one to a crystal that really has none."], "caution": "Some of these results are doubtful; see the notes after them.", "values": {"electron_mass_mₑ": 4.5, "electron_masses_by_direction_mₑ": {"along c": 1.6, "along a": 26, "along b": "over 50"}, "electron_density_of_states_mass_mₑ": 5.8, "effective_density_of_conduction_states_at_300_K_per_cm3": 3.5e+20, "distance_to_the_next_conduction_band_of_its_spin_eV": 2.92, "hole_mass_mₑ": 12, "hole_masses_by_direction_mₑ": {"along b": 9.4, "along c": 12, "along a": 19}, "hole_density_of_states_mass_mₑ": 9.6, "effective_density_of_valence_states_at_300_K_per_cm3": 7.5e+20, "distance_to_the_next_valence_band_of_its_spin_eV": 0.25}, "structure": {"cell": {"a": 7.633, "b": 11.31, "c": 7.593}, "sites": [["Li", "2a", 0, 0, 0], ["Li", "8m", 0.25, 0.25, 0.2442], ["Mn", "2d", 0, 0, 0.5], ["Br", "4i", 0, 0.2496, 0], ["Br", "4j", 0, 0.243, 0.5], ["Br", "8o", 0.2329, 0, 0.2661]], "relaxed_in": "r²SCAN+U (U = 1.7 eV on Mn)", "starting_structure": "a guess, made by putting other elements into a structure that a learned potential had relaxed, and scaling its cell"}, "ground_state": {"method": "r²SCAN+U", "program": "dft", "energy_above_hull_meV_per_atom": 25, "magnetic_order": "antiferromagnetic", "kind_of_order_is_decided_in_this_method": false}, "notes_on_the_results": {"notes": ["Electrons: 1.62 mₑ along c, 26.1 along a and 86 along b, with a harmonic mean of 4.48. Their density-of-states mass, with all bands and valleys, is 5.80 mₑ. At the edge's own wavevector, the next band of its spin lies 3.06 eV higher. Among the states within 0.1 eV of the edge, that vertical distance falls to about 2.92 eV.", "The gap of these bands, 0.42 eV, is well under HSE06's, 1.21, so their edges may be other states than the real ones, or have other shapes.", "The real crystal may be a metal, without these band edges.", "The magnetic cell is twice as large as the crystal's primitive cell. That folds the bands, so the next band can be the same one, brought from another wavevector.", "The remaining notes are on the crystal's structure and ground state.", "The magnetic order is undecided, since the lowest states are too close to rank with confidence.", "The gap depends on the order: in r²SCAN+U and on the same k-points, another state, with a net moment of 4.0 μB per formula unit, has a gap that is 0.13 eV narrower."], "on_the_method": {"known_error": "We have no test on magnets or on bands as narrow as its electrons' and holes', whose masses depend strongly on the functional and the U, and whose real carriers often hop as small polarons."}}, "run_times": {"this_property": ["r²SCAN+U single point with band energies, 6 runs (28 atoms, 90 k-points, spin-polarised): from 26 s (bands at 1 k-point) to 3.7 min (bands at 320 k-points) on 16 vCPUs (Intel Xeon), summing to 12 min.", "BoltzTraP2, band interpolation and Boltzmann transport (28 atoms, 20 bands, 294 irreducible k-points): 5 s on 4 vCPUs (AMD EPYC).", "Together these used 3.1 vCPU-hours."]}}